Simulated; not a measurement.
{"film": "Ru", "face": "Ru(0001)", "precursor": "Ru(dmbd)(CO)3", "co_reactants": ["H2O"], "abbreviations": {"dmbd": "2,3-dimethylbutadiene, C6H10"}, "about": "A calculated cycle of thermal atomic layer deposition (ALD), in growth on one face of the film itself, so it says nothing of nucleation on another material. Its values are calculated, and use a measurement only where they say so. The precursor and the process may never have been tried, and volatility wasn't calculated. * marks an adsorbed species, (g) a gas and (s) a solid. Formulas show which atoms are joined, and no multiple bonds.", "caveat": "In rev-vdW-DF2's tests of this slab with Cl, CO and an adatom, a finer k-mesh than the energies' moved an energy of adsorption by up to 0.01 eV (0.5%), a wider cell (where the site was the same) by 0.01 eV (0.6%), and more held layers by 0.07 eV (3.3%), where the percentages are of those energies' mean size.", "series": ["Thermal ALD on Ru(0001) with H2O, in which the metal's precursor changes", "Thermal ALD on Ru(0001) from Ru(dmbd)(CO)3, in which the co-reactant changes", "Thermal ALD from Ru(dmbd)(CO)3 and H2O, in which the film or its face changes"], "conditions": "Ru(dmbd)(CO)3 at 10 Pa for 2 s, then H2O at 100 Pa for 10 s, each followed by 5 s in vacuum.", "method": {"slab": "The slab was cut from the crystal at rev-vdW-DF2's lattice (a = 2.711, c = 4.276 Å), and is 6.4 Å thick, with its lowest 50% of atoms held.", "dft": "Plane-wave PAW DFT in our DFT code. Each adsorbed fragment and each step was calculated alone on a slab about 11 to 14 Å wide. Learned potentials proposed poses and paths, and rev-vdW-DF2 gave the structures and the adsorbates' harmonic vibrations. r²SCAN+rVV10, optB88-vdW and RPBE are single points on those. optB88-vdW is close kin to rev-vdW-DF2, so their agreement shows little. RPBE has no dispersion, and can leave a molecule unbound on those structures, which acts as a false barrier to its landing, so its kinetics means little for bulky precursors.", "network": "The steps were listed by rule: the loss of each ligand, the scissions of small fragments, chosen transfers of H and of ligands, and the ways to volatile products. A step outside that list may be faster. A metal complex or silane that any of our cycles doses is taken only in the pose in which it lands, even where a step makes it on the face. Some have a form that is lower by 0.2 to about 2 eV, so such a step can be far too slow. A larger ligand breaks down only by the one or two routes that a rough search with the learned potential PET-MAD found easiest, and takes H in one order. That choice matters: for one Ru precursor, adding other cycles' carbon fragments cut the growth 7 to 600 times, and the precursor's own deposition thousands of times.", "rates": "Harmonic transition-state theory, on the adsorbates' own modes less a saddle's lowest, with those under 50 cm⁻¹ raised to that, and ideal gases with their full entropy. There's no tunnelling, and equivalent paths count once. Diffusion and a molecule's landing in its adsorbed state are assumed to have no barrier. An atom joins or leaves a solid, with no barrier, as a bare adatom. On a flat face a lone one usually lies well above the solid, so the last ligand may leave more easily at a real step or island. A metal atom can also do so with one of the face's O, as at a kink, and in a further run with one halogen. Either can give etching, which may or may not be real. Where DFT's layers of a compound film's own elements, or of Al or Zn, gather into islands, atoms also pass straight between those and the solids, which can speed etching as well as growth, though a step's values are a lone adatom's. Other atoms first have to leave theirs.", "simulation": "Our own mean-field rate equations, with 15 sites a nm² and nothing fitted to measurements, ran from the clean face for up to 100 cycles. Residues can go on building up for thousands, so even a growth that isn't marked as still changing may later fall, or stop. By-products never return, one with a metal, Si or B but no C or H leaves no faster than its vapour pressure in that functional allows (where it isn't also a reactant, and the calculated solids and 100 Pa of O2 can make it up; RPBE's is often many powers of ten above the others', and can give false etching), and the face keeps its structure. In a cycle, residues stay on top and block the face, and a solid that their chemical potentials favour is only noted. The precursor was also run by itself, on the steps that all its cycles on this face share, and once more with its metal's carbides, nitrides, oxides and phosphides free to grow and one atomic layer of the film within reach. Any carbon of its own can also become graphite, with no barrier, in a third such run, and in no other. In those three its own O, and its N except on a nitride, are crowded as its other fragments are. No other solid has a surface of its own, so the model can miss the growth of an oxide that ends a real window. The cycles ended sooner only where they repeated exactly, or were very slow to integrate. Any others are marked as still changing if their deposit varied by over 5% plus 0.005 atoms a nm² in the last 30, unless they swing. A swing's mean can depend on the time steps. Bare foreign adatoms that are under 1e-20 a site name no solid, unless the face also holds islands of them, or bare carbon chains.", "crowding": "A fragment's binding weakens as in DFT's layers of it, or of one with the same two or more atoms other than H, and steeply beyond the densest, which a small cell can make too sharp for a large ligand. Any other, and NH3, is raised by the layer's spreading pressure times its van der Waals footprint, and if it's volatile by at most its binding. Any attraction in DFT's layers is left out, unless single atoms gather into islands. A gas with a calculated vapour pressure counts as volatile above 1e-4 Pa, a sharp switch that can itself start or stop the growth. Only this cycle's own layers lend their curves, so another cycle on this face may crowd the same fragment differently. A molecule that may lie on top of the layer takes almost no room, so one that evaporates slowly can pile up past a layer. A metal complex's saddle is raised as its reactants are, and any other by the mean of its two sides. There are no hydrogen bonds between unlike species, so NH3 and H2O are hindered too much. In 5678 of our rev-vdW-DF2 calculations of a fragment or a saddle in a layer of another, made after this rule was chosen, the mean rise was 0.52 eV, and 0.80 eV by this rule, whose mean error was 0.50 eV (77% of the rises' mean size). 40% of those layers were of O, CO, Cl or F, and 75% on pure metals. A full layer can jam, since a step's products need their whole size in it, which can give a false lack of growth. Growth can be very sensitive to those sizes: making one residue 7% smaller cut one cycle's a hundredfold, and giving fragments that differ only in H their own sizes, in place of one, moved some onsets by over 200 K, in several functionals alike. The model also assumes that H crowds only H, that bare metal atoms crowd only each other, that a co-reactant's own O, N, halogen, Si, B, Al or Zn species crowd only each other (but for O beside a halide or oxide precursor), and that all the rest crowd each other. In DFT's layers those groups do crowd each other. The assumption stands in for a real layer's defects and for reactions on top of it, so the groups' amounts can add up to more than a real face holds. One further run has a single group. Where a layer was calculated in two cells, and its lone fragment binds more strongly in the wider one than in the narrower, that gain is left out, as is any smaller repulsion."}, "checks_against_measurements": ["This model missed our pass mark against published processes (70% of each outcome right, and temperatures within 50 K, better than guessing their median and 75% in order). So did an earlier version, whose cases guided its changes. It ran at its own doses, on flat faces, and is fitted to no case, but wasn't built blind to any. Growth counted, self-limited or not, at any temperature that the paper tried, unless one foreign solid stayed favoured. The figures are rev-vdW-DF2's. Its new cases are too few for a pass. Of 6 processes that grew the metal, it grew it in 3, but all of those are just old cases with one more dose. In 6 that grew an oxide or a nitride, it grew no metal, but nothing else either. For 7 precursors, its temperatures of decomposition were a mean 219 K from the published ones (42% of the absolute temperature; +162 K with its sign), or 120 K (23%; +40 K) if their carbon can become graphite, against 85 K for guessing their median. Many of the published ones are only upper bounds, and one is disputed. On the old cases, which are no test of the changes, it grew the metal in 19 of the 24 that did (RPBE in 4, and rev-vdW-DF2 in 2 if every adsorbate crowds every other), and wrongly in 3 of the 11 that didn't. It was off by 78 K (16%; +58 K) in 18 lowest reported temperatures of growth, against 47 K for guessing, and by 267 K (50%; +255 K) in 8 of decomposition, or 126 K (24%; +37 K) with graphite, against 86 K. Temperatures outside 50 to 650 °C count as those ends, and without graphite 9 of the 15 precursors didn't decompose below 650 °C. Most of the processes that grew the metal burn the ligands of Ru, Rh or Ir, and none confirms the model's growth from a chloride, or of a silicide or an aluminide.", "Against the tabulated enthalpies of 26 whole reactions of 12 precursors (halides, carbonyls and RuO₄), for each molecule of precursor, the mean absolute error was 1.57 eV (47% of the mean size) in rev-vdW-DF2, 1.59 (47%) in r²SCAN+rVV10, 1.94 (57%) in optB88-vdW and 1.76 (52%) in RPBE. Every one was too far uphill in every method, so the methods' spread doesn't show this error. VASP repeated three of them in all but RPBE, and was a further 0.05 to 0.36 eV uphill (2% to 13% of the error). In rev-vdW-DF2, 93 differences between them of over 0.3 eV (5.1 on average) were 15% off, and 95% had the right sign. So rev-vdW-DF2 missed our pass mark (0.5 eV and 15%). For 3 that burn two precursors' ligands, the mean absolute error was 5.53 eV (8.9% of the mean size) in rev-vdW-DF2, 4.46 (7.1%) in r²SCAN+rVV10, 5.67 (9.1%) in optB88-vdW and 4.88 (7.8%) in RPBE. So rev-vdW-DF2 missed our pass mark (the same).", "Against 15 barriers of small molecules on Ru, Rh, Ir and NiAl, derived from measurements (three are those of functionals that match molecular beams, one of them RPBE), the mean absolute error was 0.41 eV (46% of the mean size) in rev-vdW-DF2, 0.50 (55%) in r²SCAN+rVV10, 0.35 (39%) in optB88-vdW and 0.16 (18%) in RPBE. On average rev-vdW-DF2 put the 7 from the gas 0.56 eV (77%) too low, the 5 splittings on the surface 0.29 eV (31%) too low and the 3 recombinations 0.28 eV (22%) too high. In rev-vdW-DF2, 29 differences between them of over 0.2 eV (0.87 on average) were 58% off, and 86% had the right sign. So rev-vdW-DF2 missed our pass mark (0.2 eV and 25%, with differences under 50% off and 85% right in sign). RPBE met it. Trends between faces are barely tested. No measured case had a halogen, a precursor or a large ligand, or was on Mo or a silicide.", "Against 9 binding energies of H, O and small molecules on Ru, Rh and Ir, derived from measurements, the mean absolute error was 0.33 eV (29% of the mean size) in rev-vdW-DF2, 0.49 (43%) in r²SCAN+rVV10, 0.33 (29%) in optB88-vdW and 0.29 (25%) in RPBE. In rev-vdW-DF2, all of them were too strong. RPBE's error is mostly that of NH₃ and two alkanes, which it binds too weakly or not at all. In rev-vdW-DF2, 7 differences between them of over 0.2 eV (0.61 on average) were 25% off, and 100% had the right sign. So rev-vdW-DF2 missed our pass mark (0.2 eV and 25%, with differences under 50% off and 85% right in sign). Trends between faces are barely tested. No measured case had a halogen, a precursor or a large ligand, or was on Mo or a compound."], "this_network": {"fragments": 60, "steps": {"with a saddle": 81, "with no saddle on their lowest proposed path": 4, "with an estimated top": 3}, "layers": 11}, "how_steps_are_given": "Each functional's list is the reaction energy and the barrier (electronic, in eV), and log10 of the rate constant per second at 200, 300 and 400 °C. All are for the bare face, and count from reactants that lie apart, so crowding changes them. A rate is the constant times each reactant's coverage, and a landing's is for one site at its dose's pressure. The bonds and the prefactor are rev-vdW-DF2's, and the prefactor goes with the electronic barrier at 300 °C. The lists of fastest steps rank only scissions, chosen transfers and desorption, and not additions or most other reverse steps, which may be faster.", "cycle": {"simulation": "rev-vdW-DF2's at 350 °C", "outcome": "self-limited growth", "its last cycle's balance for each Ru atom, to two figures, without traces but with side reactions, which an endless supply of gas can make huge": "Ru(dmbd)(CO)3(g) + 10 H2O(g) → Ru(s) + 4.4 CO2(g) + 4.6 CO(g) + 15 H2(g)", "route": "One closed route along that cycle's net flows, for one unit of Ru. Others run beside it, so its net reaction needn't be the balance.", "net": {"reaction": "Ru(dmbd)(CO)3(g) + 15 H2O(g) → Ru(s) + 9 CO2(g) + 20 H2(g)", "electronic energy, and free energy at 200, 300 and 400 °C with each gas at 1 bar, in eV": {"rev-vdW-DF2": [6.65, -3.38, -4.73, -6.13], "r²SCAN+rVV10": [8.28, -1.75, -3.1, -4.5], "optB88-vdW": [5.98, -4.04, -5.39, -6.8], "RPBE": [5.98, -4.05, -5.4, -6.8]}, "agreement": "The functionals agree on the sign at 300 °C, where they differ by up to 2.30 eV, or 49% of its mean size.", "by_other_methods": {"about": "Enthalpy at 298 K, partly from measurement. The gases and the solid's free atoms are in each method, in Gaussians, with rev-vdW-DF2's vibrations. The atoms condense by their elements' measured enthalpies of sublimation (CRC Handbook, 2000), and a compound forms from its elements in rev-vdW-DF2. It has no spin–orbit coupling, whose lowering of a heavy atom would put deposition further downhill. No rate or simulation uses it. Against the tabulated enthalpies of 12 reductions of gaseous halides and oxides by H₂, the mean absolute error was 0.46 eV (20% of the mean size) in ωB97M-V, 0.55 (23%) in ωB97M(2) and 0.35 (15%) in CCSD(T). So ωB97M-V missed our pass mark (0.5 eV and 15%). On the 26 reactions by which the slabs' methods were checked, the mean absolute error was 0.72 eV (21% of the mean size) in ωB97M-V, 0.85 (25%) in ωB97M(2) and 0.32 (9.4%) in CCSD(T). On the 3 that burn ligands, the mean absolute error was 1.68 eV (2.7% of the mean size) in ωB97M-V, 1.68 (2.7%) in ωB97M(2) and 0.32 (2.1%) in CCSD(T) (on the 1 that gave a value). No scored case had Rh or Ir.", "enthalpy_at_25_°C_eV": {"CCSD(T)": 6.29, "ωB97M-V": 5.68, "ωB97M(2)": 6.03}}}, "doses": [{"dose": "Ru(dmbd)(CO)3", "sum": "Ru(dmbd)(CO)3(g) + 3 O* → Ru(s) + CH3C(C)CCH* + 3 CO2(g) + 3 H2(g) + 1/2 C2*", "steps": [{"step": "Ru(dmbd)(CO)3(g) → Ru(dmbd)(CO)3*", "rev-vdW-DF2": [-3.77, 0.0, 3.7, 3.7, 3.6], "r²SCAN+rVV10": [-4.39, 0.0, 3.7, 3.7, 3.6], "optB88-vdW": [-3.63, 0.0, 3.7, 3.7, 3.6], "RPBE": [-0.92, 0.0, 3.7, 3.7, 3.6]}, {"step": "Ru(dmbd)(CO)3* → Ru(CH3C(CH)C(CH2)CH3)(CO)3* + H*", "note": "Its top is the highest of several saddles.", "rev-vdW-DF2": [-0.33, 0.28, 12.8, 12.9, 13.0], "r²SCAN+rVV10": [-0.41, 0.17, 13.0, 13.1, 13.1], "optB88-vdW": [-0.18, 0.41, 11.4, 11.7, 12.0], "RPBE": [-0.36, 0.57, 9.6, 10.3, 10.8], "bonds_at_the_saddle": "C–H 1.59 Å", "log10_prefactor": 15.3}, {"step": "Ru(CH3C(CH)C(CH2)CH3)(CO)3* → Ru(CO)3* + CH3C(CH)C(CH2)CH3*", "rev-vdW-DF2": [-0.63, 0.07, 11.8, 12.0, 12.1], "r²SCAN+rVV10": [-0.69, 0.11, 11.4, 11.6, 11.8], "optB88-vdW": [-0.53, 0.0, 12.7, 12.7, 12.7], "RPBE": [-0.53, 0.0, 13.0, 13.1, 13.1], "bonds_at_the_saddle": "Ru–C 2.80 Å", "log10_prefactor": 12.6}, {"step": "CH3C(CH)C(CH2)CH3* → CH3C(C)C(CH2)CH3* + H*", "rev-vdW-DF2": [-0.33, 0.25, 11.4, 11.7, 12.0], "r²SCAN+rVV10": [-0.37, 0.25, 11.4, 11.8, 12.0], "optB88-vdW": [-0.31, 0.27, 11.2, 11.6, 11.8], "RPBE": [-0.33, 0.25, 11.4, 11.7, 12.0], "bonds_at_the_saddle": "C–H 1.59 Å", "log10_prefactor": 13.9}, {"step": "CH3C(C)C(CH2)CH3* → CH3C(C)C(CH)CH3* + H*", "rev-vdW-DF2": [-0.56, 0.18, 12.2, 12.4, 12.5], "r²SCAN+rVV10": [-0.62, 0.16, 12.5, 12.6, 12.7], "optB88-vdW": [-0.47, 0.27, 11.3, 11.6, 11.9], "RPBE": [-0.53, 0.21, 11.9, 12.1, 12.3], "bonds_at_the_saddle": "C–H 1.49 Å", "log10_prefactor": 14.0}, {"step": "CH3C(C)C(CH)CH3* → CH3C(C)CCH3* + CH*", "rev-vdW-DF2": [0.05, 0.79, 4.9, 6.4, 7.4], "r²SCAN+rVV10": [-0.07, 0.83, 4.5, 6.0, 7.1], "optB88-vdW": [0.05, 0.81, 4.8, 6.2, 7.3], "RPBE": [0.14, 0.83, 4.5, 6.0, 7.1], "bonds_at_the_saddle": "C–C 1.94 Å", "log10_prefactor": 13.3}, {"step": "Ru(CO)3* → Ru(CO)2* + CO*", "note": "Its top isn't a converged saddle, but is held where a learned potential's was.", "rev-vdW-DF2": [-0.11, 0.21, 11.0, 11.3, 11.6], "r²SCAN+rVV10": [-0.18, 0.24, 10.7, 11.1, 11.4], "optB88-vdW": [-0.08, 0.23, 10.8, 11.2, 11.5], "RPBE": [-0.05, 0.26, 10.4, 10.9, 11.2], "log10_prefactor": 13.2}, {"step": "CH3C(C)CCH3* → CH3C(C)CCH2* + H*", "rev-vdW-DF2": [-0.33, 0.33, 10.5, 10.9, 11.2], "r²SCAN+rVV10": [-0.35, 0.35, 10.2, 10.7, 11.1], "optB88-vdW": [-0.26, 0.41, 9.7, 10.2, 10.7], "RPBE": [-0.22, 0.42, 9.6, 10.2, 10.6], "bonds_at_the_saddle": "C–H 1.55 Å", "log10_prefactor": 13.8}, {"step": "CH3C(C)CCH2* → CH3C(C)CCH* + H*", "rev-vdW-DF2": [-0.32, 0.38, 10.3, 10.9, 11.2], "r²SCAN+rVV10": [-0.39, 0.34, 10.7, 11.2, 11.5], "optB88-vdW": [-0.21, 0.48, 9.3, 10.0, 10.5], "RPBE": [-0.26, 0.42, 9.9, 10.5, 10.9], "bonds_at_the_saddle": "C–H 1.52 Å", "log10_prefactor": 14.2}, {"step": "Ru(CO)2* → Ru(CO)* + CO*", "rev-vdW-DF2": [0.18, 0.41, 9.1, 9.9, 10.5], "r²SCAN+rVV10": [0.25, 0.51, 8.0, 9.0, 9.7], "optB88-vdW": [0.07, 0.33, 10.0, 10.6, 11.1], "RPBE": [-0.23, 0.13, 12.1, 12.4, 12.6], "bonds_at_the_saddle": "Ru–O 3.27 Å", "log10_prefactor": 13.5}, {"step": "Ru(CO)* → Ru* + CO*", "rev-vdW-DF2": [-0.19, 0.27, 10.0, 10.5, 10.9], "r²SCAN+rVV10": [-0.21, 0.27, 9.9, 10.5, 10.8], "optB88-vdW": [-0.22, 0.26, 10.1, 10.5, 10.9], "RPBE": [-0.22, 0.31, 9.6, 10.2, 10.6], "bonds_at_the_saddle": "Ru–C 2.84 Å", "log10_prefactor": 12.9}, {"step": "CO* + O* → CO2*", "times": "3", "rev-vdW-DF2": [1.39, 1.67, -4.9, -1.8, 0.4], "r²SCAN+rVV10": [1.45, 1.85, -6.7, -3.3, -0.9], "optB88-vdW": [1.46, 1.68, -5.0, -1.9, 0.3], "RPBE": [1.5, 1.68, -4.9, -1.8, 0.3], "bonds_at_the_saddle": "O–C 1.69 Å", "log10_prefactor": 12.9}, {"step": "CO2* → CO2(g)", "times": "3", "rev-vdW-DF2": [0.5, 0.5, 10.9, 11.8, 12.4], "r²SCAN+rVV10": [0.74, 0.74, 8.3, 9.7, 10.6], "optB88-vdW": [0.45, 0.45, 11.4, 12.2, 12.8], "RPBE": [-0.37, 0.0, 13.0, 13.1, 13.1], "log10_prefactor": 16.2}, {"step": "2 CH* → C2H2*", "times": "1/2", "rev-vdW-DF2": [0.42, 1.22, -0.2, 2.1, 3.7], "r²SCAN+rVV10": [0.53, 1.34, -1.6, 1.0, 2.7], "optB88-vdW": [0.45, 1.23, -0.4, 2.0, 3.6], "RPBE": [0.38, 1.17, 0.3, 2.5, 4.1], "bonds_at_the_saddle": "C–C 2.09 Å", "log10_prefactor": 12.8}, {"step": "C2H2* → CHC* + H*", "times": "1/2", "rev-vdW-DF2": [-0.07, 0.68, 7.3, 8.3, 9.1], "r²SCAN+rVV10": [-0.15, 0.65, 7.6, 8.6, 9.4], "optB88-vdW": [-0.02, 0.73, 6.7, 7.9, 8.8], "RPBE": [-0.01, 0.74, 6.6, 7.8, 8.7], "bonds_at_the_saddle": "C–H 1.59 Å", "log10_prefactor": 14.3}, {"step": "CHC* → C2* + H*", "times": "1/2", "rev-vdW-DF2": [0.48, 1.31, 0.7, 2.9, 4.5], "r²SCAN+rVV10": [0.42, 1.31, 0.7, 2.9, 4.5], "optB88-vdW": [0.52, 1.35, 0.3, 2.6, 4.2], "RPBE": [0.55, 1.37, 0.0, 2.4, 4.0], "bonds_at_the_saddle": "C–H 1.60 Å", "log10_prefactor": 14.4}, {"step": "2 H* → H2*, with no saddle by assumption", "times": "3", "note": "Many starts of H2* fell apart as they relaxed on the learned potential PET-MAD, so the simulation lets it split and rejoin with no saddle, beside any path that has one. DFT didn't test that.", "reaction_energy_eV": {"rev-vdW-DF2": 0.71, "r²SCAN+rVV10": 0.77, "optB88-vdW": 0.67, "RPBE": 0.66}}, {"step": "H2* → H2(g)", "times": "3", "rev-vdW-DF2": [0.52, 0.52, 9.1, 9.9, 10.5], "r²SCAN+rVV10": [0.69, 0.69, 7.3, 8.5, 9.3], "optB88-vdW": [0.44, 0.44, 9.9, 10.6, 11.1], "RPBE": [0.28, 0.28, 11.6, 12.0, 12.3], "log10_prefactor": 14.5}, {"step": "Ru* → Ru(s)", "reaction_energy_eV": {"rev-vdW-DF2": -1.34, "r²SCAN+rVV10": -1.37, "optB88-vdW": -1.26, "RPBE": -1.24}}]}, {"dose": "H2O", "sum": "CH3C(C)CCH* + 15 H2O(g) + 1/2 C2* → 6 CO2(g) + 17 H2(g) + 3 O*", "steps": [{"step": "CH3C(C)CCH* → CH3CC* + CHC*", "rev-vdW-DF2": [0.06, 1.25, 0.7, 2.9, 4.5], "r²SCAN+rVV10": [-0.05, 1.25, 0.6, 2.9, 4.5], "optB88-vdW": [0.12, 1.32, 0.0, 2.3, 4.0], "RPBE": [0.09, 1.33, -0.2, 2.2, 3.9], "bonds_at_the_saddle": "C–C 1.92 Å", "log10_prefactor": 13.9}, {"step": "CH3CC* → CH3C* + C*", "rev-vdW-DF2": [-0.33, 0.95, 3.1, 4.8, 6.0], "r²SCAN+rVV10": [-0.43, 0.98, 2.9, 4.6, 5.9], "optB88-vdW": [-0.35, 0.95, 3.2, 4.9, 6.1], "RPBE": [-0.28, 0.96, 3.0, 4.7, 5.9], "bonds_at_the_saddle": "C–C 2.07 Å", "log10_prefactor": 13.2}, {"step": "CH3C* → CH2C* + H*", "rev-vdW-DF2": [-0.1, 0.47, 8.3, 8.9, 9.4], "r²SCAN+rVV10": [-0.18, 0.42, 8.8, 9.3, 9.8], "optB88-vdW": [-0.01, 0.56, 7.3, 8.1, 8.7], "RPBE": [0.08, 0.64, 6.5, 7.5, 8.2], "bonds_at_the_saddle": "C–H 1.61 Å", "log10_prefactor": 13.1}, {"step": "CH2C* → CHC* + H*", "rev-vdW-DF2": [-0.1, 0.81, 6.2, 7.5, 8.4], "r²SCAN+rVV10": [-0.18, 0.77, 6.6, 7.8, 8.7], "optB88-vdW": [0.03, 0.94, 4.8, 6.3, 7.4], "RPBE": [0.05, 0.93, 4.9, 6.4, 7.4], "bonds_at_the_saddle": "C–H 1.48 Å", "log10_prefactor": 14.6}, {"step": "H2O(g) → H2O*", "times": "15", "rev-vdW-DF2": [-0.61, 0.0, 5.3, 5.2, 5.2], "r²SCAN+rVV10": [-0.74, 0.0, 5.3, 5.2, 5.2], "optB88-vdW": [-0.61, 0.0, 5.3, 5.2, 5.2], "RPBE": [-0.17, 0.0, 4.6, 4.5, 4.5]}, {"step": "CHC* → CH* + C*", "times": "2", "rev-vdW-DF2": [-0.3, 1.04, 2.1, 3.9, 5.3], "r²SCAN+rVV10": [-0.41, 1.07, 1.8, 3.7, 5.1], "optB88-vdW": [-0.32, 1.03, 2.2, 4.0, 5.4], "RPBE": [-0.26, 1.05, 2.0, 3.9, 5.2], "bonds_at_the_saddle": "C–C 2.12 Å", "log10_prefactor": 13.1}, {"step": "CH* → C* + H*", "times": "2", "rev-vdW-DF2": [0.05, 0.84, 5.2, 6.6, 7.6], "r²SCAN+rVV10": [-0.04, 0.82, 5.4, 6.8, 7.8], "optB88-vdW": [0.11, 0.9, 4.6, 6.1, 7.2], "RPBE": [0.12, 0.9, 4.7, 6.2, 7.2], "bonds_at_the_saddle": "C–H 1.62 Å", "log10_prefactor": 14.1}, {"step": "2 H* → H2*, with no saddle by assumption", "times": "17", "values": "as above"}, {"step": "H2* → H2(g)", "times": "17", "values": "as above"}, {"step": "CCO* → CO* + C*", "times": "1/2", "rev-vdW-DF2": [-0.63, 0.38, 9.0, 9.6, 10.0], "r²SCAN+rVV10": [-0.81, 0.31, 9.7, 10.2, 10.6], "optB88-vdW": [-0.62, 0.43, 8.4, 9.2, 9.7], "RPBE": [-0.59, 0.44, 8.4, 9.1, 9.6], "bonds_at_the_saddle": "C–C 1.76 Å", "log10_prefactor": 13.0}, {"step": "CO2* → CO2(g)", "times": "6", "values": "as above"}, {"step": "COH* → CO* + H*", "times": "11/2", "rev-vdW-DF2": [-0.74, 1.0, 3.8, 5.4, 6.5], "r²SCAN+rVV10": [-0.82, 1.03, 3.5, 5.1, 6.2], "optB88-vdW": [-0.79, 1.05, 3.3, 4.9, 6.1], "RPBE": [-0.88, 1.12, 2.5, 4.3, 5.5], "bonds_at_the_saddle": "O–H 1.31 Å", "log10_prefactor": 14.2}, {"step": "C2* + O* → CCO*", "times": "1/2", "rev-vdW-DF2": [0.15, 2.1, -9.1, -5.2, -2.5], "r²SCAN+rVV10": [0.38, 2.34, -11.6, -7.3, -4.2], "optB88-vdW": [0.06, 2.11, -9.2, -5.3, -2.5], "RPBE": [-0.3, 2.02, -8.3, -4.5, -1.9], "bonds_at_the_saddle": "C–O 1.78 Å", "log10_prefactor": 13.3}, {"step": "CO* + O* → CO2*", "times": "6", "values": "as above"}, {"step": "H2O* + O* → 2 OH*", "times": "15", "rev-vdW-DF2": [0.2, 0.53, 7.3, 8.0, 8.6], "r²SCAN+rVV10": [0.18, 0.61, 6.5, 7.4, 8.0], "optB88-vdW": [0.21, 0.54, 7.2, 8.0, 8.6], "RPBE": [0.39, 0.57, 6.9, 7.7, 8.3], "bonds_at_the_saddle": "O–H 1.30 Å, H–O 1.16 Å", "log10_prefactor": 12.7}, {"step": "OH* + C* → COH*", "times": "11/2", "rev-vdW-DF2": [0.27, 1.41, -2.0, 0.6, 2.5], "r²SCAN+rVV10": [0.45, 1.58, -3.8, -0.8, 1.2], "optB88-vdW": [0.27, 1.4, -1.9, 0.7, 2.5], "RPBE": [0.01, 1.25, -0.2, 2.1, 3.7], "bonds_at_the_saddle": "C–O 2.02 Å", "log10_prefactor": 13.0}, {"step": "OH* → H* + O*", "times": "49/2", "rev-vdW-DF2": [-0.73, 0.91, 4.6, 6.1, 7.1], "r²SCAN+rVV10": [-0.81, 0.96, 4.0, 5.6, 6.7], "optB88-vdW": [-0.7, 0.94, 4.3, 5.8, 6.8], "RPBE": [-0.67, 0.95, 4.2, 5.7, 6.8], "bonds_at_the_saddle": "O–H 1.33 Å", "log10_prefactor": 14.1}]}]}, "competing_reactions": {"fastest_steps_of_each_reactant_and_ligand": {"Ru(dmbd)(CO)3*": [{"step": "Ru(dmbd)(CO)3* → Ru(CH3C(CH)C(CH2)CH3)(CO)3* + H*", "values": "as above"}, {"step": "Ru(dmbd)(CO)3* → Ru(dmbd)(CO)2* + CO*", "rev-vdW-DF2": [-0.43, 0.2, 10.1, 10.6, 10.9], "r²SCAN+rVV10": [-0.44, 0.17, 10.5, 10.9, 11.1], "optB88-vdW": [-0.41, 0.27, 9.4, 10.0, 10.4], "RPBE": [-0.95, 0.0, 12.6, 12.6, 12.6], "bonds_at_the_saddle": "Ru–C 2.49 Å", "log10_prefactor": 12.4}, {"step": "Ru(dmbd)(CO)3* → Ru(CO)3* + dmbd*", "note": "Its top isn't a converged saddle, but is held where a learned potential's was.", "rev-vdW-DF2": [-0.54, 0.3, 2.7, 4.3], "r²SCAN+rVV10": [-0.63, 1.33, -0.3, 2.1, 3.9], "optB88-vdW": [-0.34, 1.31, -0.1, 2.3, 4.0], "RPBE": [-0.5, 1.12, 1.9, 4.0, 5.4], "log10_prefactor": 13.8}, {"step": "Ru(dmbd)(CO)3* → Ru(dmbd)(CO)3(g)", "rev-vdW-DF2": [3.77, 3.77, -20.1, -13.1, -8.2], "r²SCAN+rVV10": [4.39, 4.39, -26.7, -18.5, -12.8], "optB88-vdW": [3.63, 3.63, -18.7, -11.9, -7.1], "RPBE": [0.92, 0.92, 10.2, 12.0, 13.1], "log10_prefactor": 20.1}], "H2O*": [{"step": "H2O* → H2O(g)", "rev-vdW-DF2": [0.61, 0.61, 9.0, 9.9, 10.6], "r²SCAN+rVV10": [0.74, 0.74, 7.6, 8.8, 9.6], "optB88-vdW": [0.61, 0.61, 9.0, 10.0, 10.6], "RPBE": [0.17, 0.17, 13.0, 13.1, 13.1], "log10_prefactor": 15.3}, {"step": "H2O* + O* → 2 OH*", "values": "as above"}, {"step": "H2O* → OH* + H*", "rev-vdW-DF2": [-0.53, 0.81, 5.6, 6.7, 7.6], "r²SCAN+rVV10": [-0.62, 0.87, 4.9, 6.2, 7.1], "optB88-vdW": [-0.49, 0.84, 5.3, 6.5, 7.3], "RPBE": [-0.28, 0.89, 4.7, 6.0, 6.9], "bonds_at_the_saddle": "O–H 1.45 Å", "log10_prefactor": 13.8}], "dmbd*": [{"step": "dmbd* → CH3C(CH)C(CH2)CH3* + H*", "rev-vdW-DF2": [-0.42, 0.22, 11.9, 12.1, 12.3], "r²SCAN+rVV10": [-0.47, 0.22, 11.8, 12.1, 12.3], "optB88-vdW": [-0.37, 0.27, 11.4, 11.7, 11.9], "RPBE": [-0.39, 0.25, 11.5, 11.8, 12.0], "bonds_at_the_saddle": "C–H 1.56 Å", "log10_prefactor": 14.0}, {"step": "dmbd* → dmbd(g)", "rev-vdW-DF2": [2.54, 2.54, -9.0, -4.2, -0.8], "r²SCAN+rVV10": [2.95, 2.95, -13.4, -7.8, -3.9], "optB88-vdW": [2.28, 2.28, -6.2, -1.9, 1.1], "RPBE": [0.68, 0.68, 10.8, 12.2, 13.1], "log10_prefactor": 18.2}], "CO*": [{"step": "CO* → CO(g)", "rev-vdW-DF2": [2.03, 2.03, -5.3, -1.7, 0.8], "r²SCAN+rVV10": [2.22, 2.22, -7.3, -3.4, -0.6], "optB88-vdW": [1.99, 1.99, -4.8, -1.3, 1.1], "RPBE": [1.65, 1.65, -1.2, 1.7, 3.7], "log10_prefactor": 16.2}, {"step": "CO* → C* + O*", "rev-vdW-DF2": [-0.25, 2.03, -8.7, -5.1, -2.5], "r²SCAN+rVV10": [-0.44, 2.07, -9.1, -5.4, -2.8], "optB88-vdW": [-0.18, 2.13, -9.8, -5.9, -3.2], "RPBE": [0.21, 2.42, -12.9, -8.5, -5.4], "bonds_at_the_saddle": "C–O 1.77 Å", "log10_prefactor": 12.8}]}, "the_precursor_alone": {"about": "One dose and purge of the precursor on the clean face at 400 °C, in rev-vdW-DF2's simulation.", "gases_given_off_less_taken_up_per_nm2": {"H2(g)": 8.7, "CO(g)": 8.7, "Ru(dmbd)(CO)3(g)": -2.9, "C2H2(g)": 0.25}, "left_on_each_nm2": {"CH3C(C)CCH*": 2.7, "C2*": 1.5, "CH*": 0.096, "CHC*": 0.061}, "one_of_its_routes": "Ru(dmbd)(CO)3(g) → Ru(s) + CH3C(C)CCH* + 1/2 C2H2(g) + 3 CO(g) + 5/2 H2(g)", "steps": [{"step": "Ru(dmbd)(CO)3(g) → Ru(dmbd)(CO)3*", "values": "as above"}, {"step": "Ru(dmbd)(CO)3* → Ru(CH3C(CH)C(CH2)CH3)(CO)3* + H*", "values": "as above"}, {"step": "Ru(CH3C(CH)C(CH2)CH3)(CO)3* → Ru(CO)3* + CH3C(CH)C(CH2)CH3*", "values": "as above"}, {"step": "CH3C(CH)C(CH2)CH3* → CH3C(C)C(CH2)CH3* + H*", "values": "as above"}, {"step": "CH3C(C)C(CH2)CH3* → CH3C(C)C(CH)CH3* + H*", "values": "as above"}, {"step": "CH3C(C)C(CH)CH3* → CH3C(C)CCH3* + CH*", "values": "as above"}, {"step": "Ru(CO)3* → Ru(CO)2* + CO*", "values": "as above"}, {"step": "CH3C(C)CCH3* → CH3C(C)CCH2* + H*", "values": "as above"}, {"step": "CH3C(C)CCH2* → CH3C(C)CCH* + H*", "values": "as above"}, {"step": "Ru(CO)2* → Ru(CO)* + CO*", "values": "as above"}, {"step": "Ru(CO)* → Ru* + CO*", "values": "as above"}, {"step": "CO* → CO(g)", "times": "3", "values": "as above"}, {"step": "2 CH* → C2H2*", "times": "1/2", "values": "as above"}, {"step": "C2H2* → C2H2(g)", "times": "1/2", "rev-vdW-DF2": [3.22, 3.22, -17.1, -11.2, -7.1], "r²SCAN+rVV10": [3.5, 3.5, -20.1, -13.7, -9.2], "optB88-vdW": [3.0, 3.0, -14.8, -9.3, -5.5], "RPBE": [2.42, 2.42, -8.7, -4.2, -1.1], "log10_prefactor": 17.1}, {"step": "2 H* → H2*, with no saddle by assumption", "times": "5/2", "values": "as above"}, {"step": "H2* → H2(g)", "times": "5/2", "values": "as above"}, {"step": "Ru* → Ru(s)", "values": "as above"}]}, "by_thermodynamics": {"about": "Each reactant's most favourable overall reaction by itself or with the film, whatever its rate, among the calculated solids and this network's gases, by rev-vdW-DF2's free energy at 300 °C.", "Ru(dmbd)(CO)3": {"reaction": "Ru(dmbd)(CO)3(g) → Ru(s) + 5 C(s) + 3/2 CO2(g) + 5/2 CH4(g)", "electronic energy, and free energy at 200, 300 and 400 °C with each gas at 1 bar, in eV": {"rev-vdW-DF2": [-3.3, -4.96, -5.27, -5.58], "r²SCAN+rVV10": [-3.36, -5.02, -5.33, -5.63], "optB88-vdW": [-3.24, -4.9, -5.21, -5.51], "RPBE": [-2.76, -4.42, -4.73, -5.03]}, "agreement": "The functionals agree on the sign at 300 °C, where they differ by up to 0.60 eV, or 12% of its mean size."}, "H2O": "none"}, "decomposition_in_the_gas": {"method": "Single points in Gaussian bases in our DFT code, on PBE0-D3(BJ) structures, for the single steps that a search with the learned potential OrbMol-v2 found likeliest. Saddles have transition-state theory's rates, and bonds that break without one a ceiling, from rejoining at every collision. The rates are for 10 Pa of the vapour in 100 Pa of N2, and are forward ones alone, so less is lost where the products rejoin. Surfaces, chains and routes of several steps aren't counted, and can be far faster. Against 5 measured rates of silanes' and aluminium alkyls' eliminations at high pressure, the rates were off by a mean factor of 18.1 in ωB97M-V, 19.8 in PBE0-D3(BJ) and 86.0 in r²SCAN-D4. As free-energy barriers, in ωB97M-V, 8 differences between them of over 0.2 eV (0.68 on average) were 29% off, and 100% had the right sign. So ωB97M-V missed our pass mark (tenfold, with differences under 50% off and 85% right in sign). No transition metal's rate was checked, nor the slowing at low pressure. These rates aren't in the simulation.", "Ru(dmbd)(CO)3": {"fastest_at_400_°C": "Ru(dmbd)(CO)3 → Ru(dmbd)(CO)2 + CO", "log10 of a ceiling on the calculated channels' forward rate per second at 200, 300 and 400 °C": {"ωB97M-V": [0.7, 3.8, 5.8], "PBE0-D3(BJ)": [-1.4, 2.1, 4.5], "r²SCAN-D4": [-1.9, 1.7, 4.2], "ωB97M(2)": [-1.0, 2.4, 4.8], "CCSD(T)": [0.2, 3.4, 5.5]}}, "H2O": {"fastest_at_400_°C": "H2O → OH + H", "log10 of a ceiling on the calculated channels' forward rate per second at 200, 300 and 400 °C": {"ωB97M-V": [-45.4, -36.0, -29.4], "PBE0-D3(BJ)": [-44.1, -35.0, -28.5], "r²SCAN-D4": [-44.1, -34.9, -28.5], "ωB97M(2)": [-45.7, -36.3, -29.6], "CCSD(T)": [-45.7, -36.3, -29.6]}}}}, "simulated_growth": {"about": "Simulated every 25 °C. Growth is the metal's atoms a nm² in the last cycle, and counts from 0.15. It's unlimited, as in chemical vapour deposition, if it's over 30 or if a dose of the precursor by itself still deposits over a quarter as much after 200 to 1,900 s of it, on the shared steps, which lack any traps or routes that this cycle's add. That deposit may then still be changing, by tenfold or more. What one reactant deposits otherwise is named at about that share, and etching is a net loss of the metal. Such rates assume an endless supply of gas. Self-limited growth needn't be saturated, since the cycle may clear the residues that stop a reactant by itself. A window is where growth is self-limited, the metal's share of the deposit is within 9 at.% of the film's, the precursor doesn't go on depositing with its residues, and no foreign solid is named. One is named only if it's favoured at the end of every dose (in unlimited growth, of the precursor's), among the elements and the incomplete set of compounds, nearly all binary, that were calculated. The face also has to hold over one atom a nm² of each of its foreign elements, even if only in whole ligands, so a solid may be favoured within a window too. Of several, the one that gains most for each of its atoms is named, though another may be more stable. All four functionals put every checked deposition from a halide, a carbonyl or RuO4 too far uphill, by about half of its enthalpy's mean size, so a lack of growth, or etching, may be false even where they agree.", "doubt": "The precursor's carbon has no sink in the model's main runs, so any that stays shuts the face, and limits the growth by assumption. A lack of deposition by the precursor alone, or a window's upper end, is therefore no sign that it's stable. In the other limit, if its carbon can also become graphite with no barrier, which may be too easy, the precursor alone first goes on depositing at 275 °C in rev-vdW-DF2. Only bare C atoms and chains become graphite, so any other fragments can jam the face, and delay that by over 100 K. Whether rev-vdW-DF2 has a window rests on which adsorbates are assumed to crowd each other.", "rev-vdW-DF2": {"outcomes": {"50 to 225 °C": "no growth of Ru, with solid C favoured", "250 to 275 °C": "self-limited growth, with solid C favoured", "300 to 650 °C": "self-limited growth"}, "°C": [100, 150, 200, 250, 300, 350, 400], "Ru in a cycle": [0, 0, 0, 1.0, 3.4, 3.7, 4.0], "Ru from the precursor alone, with no sink for its carbon": [0.0057, 0, 0, 0, 0, 0, 0.035], "the same if its residues can form solids": [0.0057, 0, 0, 0, 0, 0, 0.06], "Ru from the precursor alone, if its residues can form solids, and its carbon graphite, with no barrier": [0.013, 0, 0, 0.0069, 3.7, 5.2, 38], "C left in broken ligands by its first dose": [9.9, 16, 17, 18, 17, 17, 17], "at_225_°C_where_the_cycles_give_no_growth": {"left_on_each_nm2": {"O*": 12, "CH3C(C)CCH*": 3.3, "CH*": 0.34, "C*": 0.14}, "most_limiting_step": "OH* + C* → COH*, in the dose and purge of H2O. Its barrier on the bare face is 1.41 eV. Made ten times faster both ways, it raises the growth a few cycles later from 0.12 to 1.1, the most of 28 tried that pile up no residue. Over the last 20 of 200 more cycles the mean growth is 1.1 with that haste, and 0.12 without."}}, "r²SCAN+rVV10": {"outcomes": {"50 to 250 °C": "no growth of Ru, with solid C favoured", "275 to 300 °C": "self-limited growth, with solid C favoured", "325 to 550 °C": "self-limited growth", "575 °C": "self-limited growth; the precursor by itself deposits more if its residues can form RuC (which is unstable to its elements at 300 °C, and so stands for an impure film)", "600 to 650 °C": "self-limited growth"}, "°C": [100, 150, 200, 250, 300, 350, 400], "Ru in a cycle": [0, 0, 0, 0, 2.7, 3.6, 3.9], "Ru from the precursor alone, with no sink for its carbon": [0.008, 0, 0, 0, 0, 0, 0.0066], "Ru from the precursor alone, if its residues can form solids, and its carbon graphite, with no barrier": [0.0092, 0, 0, 0, 3.7, 4.0, 9.9], "C left in broken ligands by its first dose": [10, 12, 18, 18, 18, 17, 17], "at_250_°C_where_the_cycles_give_no_growth": {"left_on_each_nm2": {"O*": 14, "CH3C(C)CCH*": 3.6, "CH3CC*": 0.091}, "most_limiting_step": "CH3CC* → CH3C* + C*, in the dose and purge of H2O. Its barrier on the bare face is 0.98 eV. Made ten times faster both ways, it raises the growth a few cycles later from 0.0027 to 0.0095, the most of 18 tried that pile up no residue. Over the last 20 of 200 more cycles the mean growth is 0.0097 with that haste, and 0.0027 without."}}, "optB88-vdW": {"outcomes": {"50 to 225 °C": "no growth of Ru, with solid C favoured", "250 to 275 °C": "self-limited growth, with solid C favoured", "300 to 650 °C": "self-limited growth"}, "°C": [100, 150, 200, 250, 300, 350, 400], "Ru in a cycle": [0, 0, 0, 0.84, 3.4, 3.7, 4.1], "Ru from the precursor alone, with no sink for its carbon": [0, 0, 0, 0, 0, 0.011, 0.17], "the same if its residues can form solids": [0, 0, 0, 0, 0, 0.012, 0.24], "Ru from the precursor alone, if its residues can form solids, and its carbon graphite, with no barrier": [0, 0, 0, 0, 3.6, 4.8, 28], "C left in broken ligands by its first dose": [10, 17, 17, 17, 17, 17, 17], "at_225_°C_where_the_cycles_give_no_growth": {"left_on_each_nm2": {"O*": 14, "CH3C(C)CCH*": 3.6}, "most_limiting_step": "CH3CC* → CH3C* + C*, in the dose and purge of H2O. Its barrier on the bare face is 0.95 eV. Made ten times faster both ways, it raises the growth a few cycles later from 0.00085 to 0.0027, the most of 23 tried that pile up no residue. Over the last 20 of 200 more cycles the mean growth is 0.0028 with that haste, and 0.00085 without."}}, "RPBE": {"outcomes": {"50 to 300 °C": "no growth of Ru, with solid C favoured", "325 to 350 °C": "self-limited growth, with solid C favoured", "375 to 650 °C": "self-limited growth"}, "°C": [100, 150, 200, 250, 300, 350, 400], "Ru in a cycle": [0, 0, 0, 0.013, 0.11, 0.47, 1.1], "Ru from the precursor alone, with no sink for its carbon": [0, 0, 0, 0, 0, 0, 0], "Ru from the precursor alone, if its residues can form solids, and its carbon graphite, with no barrier": [0, 0, 0.59, 4.9, 51, 190, 560], "still_changing_in_the_last_cycle": "50 °C", "C left in broken ligands by its first dose": [6.9, 11, 12, 11, 8.9, 5.8, 4.1], "at_300_°C_where_the_cycles_give_no_growth": {"left_on_each_nm2": {"O*": 6.2, "C*": 3.7}, "most_limiting_step": "OH* → H* + O*, in the dose and purge of H2O. Its barrier on the bare face is 0.95 eV. Made ten times faster both ways, it raises the growth a few cycles later from 0.11 to 0.28, the most of 22 tried that pile up no residue. Over the last 20 of 200 more cycles the mean growth is 0.28 with that haste, and 0.11 without."}}, "rev-vdW-DF2, if every adsorbate crowds every other": {"50 to 375 °C": "no growth of Ru, with solid C favoured", "400 to 550 °C": "unlimited growth, with solid C favoured; the precursor by itself deposits more if its residues can form RuC (which is unstable to its elements at 300 °C, and so stands for an impure film)", "575 °C": "no growth of Ru, with solid RuO2 favoured; the precursor by itself deposits more if its residues can form RuC (which is unstable to its elements at 300 °C, and so stands for an impure film)", "600 to 650 °C": "no growth of Ru; the precursor by itself deposits more if its residues can form RuC (which is unstable to its elements at 300 °C, and so stands for an impure film)"}}, "one_simulated_cycle": {"about": "Cycle 3 of rev-vdW-DF2's simulation at 350 °C, on each nm². Only the largest amounts are given.", "doses": [{"dose": "Ru(dmbd)(CO)3", "gases_given_off_less_taken_up": {"H2(g)": 13, "CO(g)": 13, "CO2(g)": 4.1, "Ru(dmbd)(CO)3(g)": -3.7, "H2O(g)": 0.053}, "left_after_its_purge": {"O*": 3.8, "CH3C(C)CCH*": 2.5, "C2*": 1.2, "CH*": 0.34, "CHC*": 0.31, "C*": 0.19}}, {"dose": "H2O", "gases_given_off_less_taken_up": {"H2(g)": 44, "H2O(g)": -38, "CO2(g)": 12, "CO(g)": 3.9}, "left_after_its_purge": {"O*": 14}}]}, "simulated_window_up_to_400_°C": {"rev-vdW-DF2": "300 to 400 °C", "r²SCAN+rVV10": "325 to 400 °C", "optB88-vdW": "300 to 400 °C", "RPBE": "375 to 400 °C", "agreement": "All have one, and share 375 to 400 °C.", "rev-vdW-DF2, if every adsorbate crowds every other": "none", "what the precursor's own deposition leaves of each window if its carbon can also become graphite with no barrier": {"rev-vdW-DF2": "none", "r²SCAN+rVV10": "none", "optB88-vdW": "none", "RPBE": "none"}, "caveat": "Within rev-vdW-DF2's window, a long dose of the precursor by itself favours solid C. It might go on decomposing on that solid, which the model can't show, so a real window may end far lower.", "solids_within_a_cycle": "At 350 °C rev-vdW-DF2 favours solid C after Ru(dmbd)(CO)3, by 0.98 eV an atom; and RuO2 after H2O, by 0.19 eV an atom. The model keeps such atoms on top, for another dose to remove, so a real film may be less pure, or that solid.", "self-limited growth, without the window's other conditions": {"rev-vdW-DF2": "250 to 400 °C", "r²SCAN+rVV10": "275 to 400 °C", "optB88-vdW": "250 to 400 °C", "RPBE": "325 to 400 °C"}}}